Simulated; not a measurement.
{"formula": "Ba4ZrRu3O12", "space_group": "R-3m", "property": "refractive index and optical absorption", "method": {"name": "r²SCAN by independent particles, moved to HSE06's gap, without excitons, local fields, phonons or spin–orbit coupling", "program": "dft", "known_error": "We have no test on magnets, and in our tests on 54 other crystals with direct gaps over 1.2 eV, it missed the refractive index measured below the gap by 3% on average."}, "notes": ["The onsets share the error of HSE06's gap. In our one test on a magnet of a 4d or 5d metal HSE06's gap was about 2 eV wider than the measured one, and in 44 magnetic insulators of 3d metals it missed by 0.7 eV on average.", "The remaining notes are on the crystal's structure and ground state.", "r²SCAN can choose the wrong magnetic order, or give one to a crystal that really has none."], "caution": "Some of these results are doubtful; see the notes after them.", "structure": {"cell": {"a": 5.809, "c": 28.89}, "sites": [["Ba", "6c", 0, 0, 0.129], ["Ba", "6c", 0, 0, 0.2865], ["Zr", "3a", 0, 0, 0], ["Ru", "3b", 0, 0, 0.5], ["Ru", "6c", 0, 0, 0.4127], ["O", "18h", 0.1553, 0.8447, 0.4556], ["O", "18h", 0.1633, 0.8367, 0.6256]], "relaxed_in": "r²SCAN", "starting_structure": "a calculated one from the Materials Project"}, "values": {"refractive_index_at_long_wavelengths": 2.87, "electronic_permittivity": 8.26, "refractive_index_at_589_nm": 2.07, "refractive_index_at_589_nm_by_polarisation": {"across c": 2.01, "along c": 2.18}, "birefringence_at_long_wavelengths": 1.174, "birefringence_at_589_nm": 0.293, "abbe_number": null, "onset_of_direct_absorption_at_1_per_μm_eV": 1.4, "onset_above_band_gap_eV": 0.07, "onset_of_direct_absorption_at_10_per_μm_eV": 1.45, "direct_absorption_at_589_nm_per_μm": 6.4, "efficiency_of_an_ideal_solar_cell_0.5_μm_thick_by_direct_absorption_percent": 31.3}, "ground_state": {"method": "r²SCAN", "program": "dft", "energy_above_hull_meV_per_atom": 0, "magnetic_order": "antiferromagnetic", "kind_of_order_is_decided_in_this_method": false}, "notes_on_the_results": {"notes": ["Every transition is moved up by 1.01 eV, which makes the least direct gap 1.37 eV, as in HSE06. The band gap in HSE06 is 1.33 eV, and without phonons nothing is absorbed between the two.", "The transition across r²SCAN's least direct gap is forbidden or nearly so: its Kane energy 2|p|²/m is under 0.01 eV. No transition at that point up to 3.0 eV higher has a mean Kane energy of 1 eV. But absorption is strong just above that gap, so the transition across the least direct gap doesn't describe the edge.", "The polarisations' onsets lie close together: their spread, from where one reaches 1 per μm to where all do, is 0.06 eV.", "Up to 8 eV, the mean ε₂, smoothed, has 5 peaks, of which the lowest in energy and the most prominent are 14 at 1.6 eV, 9.2 at 2.6 eV, 3.1 at 4.4 eV and 7.1 at 7.0 eV.", "Light of 589 nm lies above the direct gap, so the index there is the real part of a complex one, which we haven't tested and which can change fast with the wavelength. The mean index rises by 1.9928 from 656 to 486 nm, for an Abbe number of 0.5, which doesn't count, since the crystal absorbs at or near those wavelengths.", "Sunlight (AM1.5G) offers 35.2 mA/cm² above the band gap of 1.33 eV, of which a film 500 nm thick on a mirror, with no reflection at its front, absorbs 32.9. With only the radiative loss of a perfect absorber with that gap, a film's efficiency would be 31.3%. That is as uncertain as the absorption near the edge.", "The shift exceeds the gap that it corrects, so the strength of the absorption near the edge is uncertain. Where that absorption is strong, the index is uncertain too, even at long wavelengths. In a magnet one shift for all transitions is crude, and those within an ion's own shell, which colour many such crystals, are missing. Its magnetic order, with its orbitals, has less symmetry than the given structure, and so adds to any difference between polarisations. Domains, or warmth, would average that part out.", "The order of its spins splits polarisations that the given structure makes alike, so the spread of the onsets is unsure, and the birefringence may owe something to that order.", "HSE06 can hold up moments and open a false gap in a compound of a 4d or 5d metal that is really a metal, as many ruthenates and molybdates are.", "The remaining notes are on the crystal's structure and ground state.", "The magnetic order is undecided, since the states that were compared may fill their orbitals differently.", "Without a U, the gap in r²SCAN of a compound with moments on an open d shell can be several times too narrow.", "The ground state leaves out spin–orbit coupling, which is strong on Ru, and can change or remove the moments, and with them the order and any gap."]}, "run_times": {"this_property": ["HSE06 single point with band energies (40 atoms, 12 k-points, bands at 6 k-points, spin-polarised): 9.3 min on 32 vCPUs (Intel Xeon).", "r²SCAN single point with independent-particle optics, 2 runs (40 atoms, 196 k-points, spin-polarised): 6.9 min (1 k-point for the optics, 126 empty bands) and 86 min (200 empty bands) on 16 vCPUs (AMD EPYC).", "Together these used 30 vCPU-hours."]}}